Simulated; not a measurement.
{"formula": "Ba6N3Te", "space_group": "P2_1/m", "property": "Bader charges", "method": {"name": "r²SCAN+rVV10, with Bader's analysis of the density", "program": "our DFT code", "known_error": "In our tests on over 100 crystals, our DFT code's and VASP's mean charges of an element differed by 0.01 e in the median, and by about 0.3 e at most, in perchlorates, where our DFT code's match a calculation with all the electrons."}, "notes": ["Sites are numbered by element in the order of the structure's list, and are given only where an element's atoms differ by 0.05 e or more.", "A Bader charge is not an oxidation state: in a salt it's usually smaller, and in an alloy it also counts how the atoms share the space.", "Our own script averages the atoms' charges, and gives any maximum of the density on a bond between two like atoms of a non-metal or metalloid to those atoms.", "Electrons between the atoms, as in an electride, count as an atom's unless the density has a maximum there.", "The values leave out spin–orbit coupling."], "caution": "The crystal's structure or ground state is in some doubt; see the notes after the results.", "structure": {"cell": {"a": 12.087, "b": 4.195, "c": 13.53, "beta": 106.11}, "sites": [["Ba", "2e", 0.0406, 0.25, 0.2902], ["Ba", "2e", 0.1307, 0.25, 0.5754], ["Ba", "2e", 0.4513, 0.25, 0.2353], ["Ba", "2e", 0.6232, 0.25, 0.0768], ["Ba", "2e", 0.7026, 0.25, 0.5977], ["Ba", "2e", 0.8079, 0.25, 0.892], ["N", "2e", 0.2399, 0.25, 0.2601], ["N", "2e", 0.5623, 0.25, 0.8875], ["N", "2e", 0.9031, 0.25, 0.5569], ["Te", "2e", 0.1343, 0.25, 0.8882]], "relaxed_in": "r²SCAN+rVV10", "starting_structure": "a calculated one from the Alexandria database"}, "values": {"mean_charges_e": {"Ba": 1.14, "N": -1.81, "Te": -1.43}, "charges_of_unlike_sites_e": {"Ba1": 1.25, "Ba2": 1.12, "Ba3": 1.01, "Ba4": 1.23, "Ba5": 0.9, "Ba6": 1.35}, "mean_basin_volumes_Å3": {"Ba": 35.2, "N": 21.6, "Te": 53.3}}, "ground_state": {"method": "r²SCAN+rVV10", "program": "our DFT code", "energy_above_hull_meV_per_atom": 60, "magnetic_order": "ferromagnetic", "kind_of_order_is_decided_in_this_method": false}, "notes_on_the_results": {"notes": ["The remaining notes are on the crystal's structure and ground state.", "The magnetic order is undecided, since no order with opposed spins was tried. DFT often gives a metal weak moments that the real one lacks, so this one's may not be real."]}, "run_times": {"this_property": ["Our DFT code, r²SCAN+rVV10 single point with Bader charges (20 atoms, 140 k-points, spin-polarised): 2.2 min on 16 vCPUs (Intel Xeon)."]}}